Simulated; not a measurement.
{"formula": "Nb2Pd9Pt", "space_group": "P4/mmm", "property": "relaxed structure and formation energy", "method": {"name": "r²SCAN", "program": "dft", "known_error": "On alloys and other crystals with few anions or none in our tests, it missed measured formation enthalpies by 0.05 eV per atom and volumes by 1.5% on average. Its competing phases and elements may have used any of our builds. Put on one zero, their energies agreed within 0.13 meV per atom in nine of ten, but about one magnetic run in fifty ended in another state."}, "notes": ["A learned potential took the relaxation's first steps, and DFT finished it. No distortion of lower symmetry was looked for, except any that an order of spins or orbitals brings, so the crystal may be unstable against one.", "The values with spin–orbit coupling rest on a further run, with no atom moved. All the others leave it out.", "The hull is built from a list of measured and predicted phases of these elements, in the same method. Most of those were relaxed by a learned potential and then loosely by DFT, which in a few left the potential's cell as it was.", "In our tests the cohesive energies of 22 transition metals missed by 0.4 eV per atom on average, and a compound carries its elements' errors in proportion.", "The states at the Fermi level are averaged over about 0.1 eV.", "A label such as Pd1 counts that element's sites, in the structure's order.", "The formation energy is relative to bcc Nb, fcc Pd (ferromagnetic in r²SCAN, unlike the real metal; the moments lower that metal by about 10 meV per Pd atom) and fcc Pt.", "Our list of phases has no other structure of this formula, so none was compared."], "values": {"formation_energy_eV_per_atom": -0.334, "energy_above_hull_meV_per_atom": 63, "cohesive_energy_eV_per_atom": 4.95, "band_gap_eV": 0.0, "states_at_fermi_level_per_eV_per_atom": 0.34, "unenhanced_sommerfeld_coefficient_mJ_per_K2_per_mol_of_atoms": 0.79, "density_g_per_cm3": 12.18, "volume_Å3_per_atom": 15.21, "magnetic_order": "none", "formation_energy_with_spin_orbit_eV_per_atom": -0.329, "band_gap_with_spin_orbit_eV": 0.0, "states_at_fermi_level_with_spin_orbit_per_eV_per_atom": 0.36, "dimensions_of_bonding": 3, "is_polar": false, "nearest_neighbours_Å": {"Nb–Pd": 2.66, "Pd–Pd": 2.75, "Pd–Pt": 2.78}, "neighbours": {"Nb": "12 Pd (4 at 2.66, 4 at 2.79 and 4 at 2.85 Å) [cuboctahedron]", "Pd1": "4 Pt at 2.78 Å and 8 Pd at 2.83 Å [cuboctahedron]", "Pd2": "8 Pd (4 at 2.75 and 4 at 2.78 Å) and 4 Nb at 2.85 Å [cuboctahedron]", "Pd3": "8 Pd (4 at 2.75 and 4 at 2.76 Å) and 4 Nb at 2.79 Å [cuboctahedron]", "Pd4": "2 Nb at 2.66 Å, 8 Pd (2 at 2.76, 4 at 2.78 and 2 at 2.83 Å) and 2 Pt at 2.83 Å [cuboctahedron]", "Pt": "12 Pd (4 at 2.78 and 8 at 2.83 Å) [cuboctahedron]"}, "shortest_distances_of_other_pairs_Å": {"Nb–Pt": 3.82, "Nb–Nb": 3.94, "Pt–Pt": 3.94}, "lowest_mixture_of_other_formulas": [{"formula": "NbPd5", "space_group": "Cmmm", "share_of_atoms": 0.583, "formation_energy_eV_per_atom": -0.357, "structure_is_from": "Alexandria"}, {"formula": "NbPd8", "space_group": "I4/mmm", "share_of_atoms": 0.25, "formation_energy_eV_per_atom": -0.299, "structure_is_from": "OQMD"}, {"formula": "NbPdPt2", "space_group": "Pmmn", "share_of_atoms": 0.167, "formation_energy_eV_per_atom": -0.683, "structure_is_by_analogy": true}], "energy_above_that_mixture_meV_per_atom": 63}, "structure": {"cell": {"a": 3.938, "c": 11.771}, "sites": [["Nb", "2g", 0, 0, 0.3245], ["Pd", "1c", 0.5, 0.5, 0], ["Pd", "2e", 0, 0.5, 0.5], ["Pd", "2h", 0.5, 0.5, 0.337], ["Pd", "4i", 0, 0.5, 0.1728], ["Pt", "1a", 0, 0, 0]], "relaxed_in": "r²SCAN", "before_relaxation": {"source": "a calculated one from the Alexandria database", "space_group": "P4/mmm", "cell": {"a": 3.969, "c": 11.923}, "sites": [["Nb", "2g", 0, 0, 0.325], ["Pd", "1c", 0.5, 0.5, 0], ["Pd", "2e", 0, 0.5, 0.5], ["Pd", "2h", 0.5, 0.5, 0.3373], ["Pd", "4i", 0, 0.5, 0.1725], ["Pt", "1a", 0, 0, 0]]}}, "notes_on_the_results": {"notes": ["No lower state came from starting with parallel or opposed spins. The first, coarse run had moments, which died in the relaxation."]}, "run_times": {"relaxation_and_ground_state": ["The learned potential PET-MAD, first guess at the structure, which DFT may not use (12 atoms): 14 s on 4 vCPUs (Intel Xeon).", "r²SCAN single point, 9 runs (12 atoms): from 12 s (243 k-points, light settings) to 34 s (243 k-points, spin-polarised, light settings) on 4 vCPUs (Intel Xeon), summing to 3.2 min.", "r²SCAN single point, 3 runs (24 atoms, spin-polarised, light settings): from 7 s (100 k-points) to 18 s (98 k-points) on 16 vCPUs, summing to 40 s.", "r²SCAN relaxation, 3 runs (12 atoms): from 6 s (486 k-points, 4 steps) to 13 s (196 k-points, spin-polarised, 5 steps) on 16 vCPUs, summing to 27 s.", "r²SCAN single point with band energies (12 atoms, 256 k-points, bands at 126 k-points): 6 s on 16 vCPUs (AMD EPYC).", "r²SCAN single point with density of states (12 atoms, 128 k-points, 1,024-point k-mesh for the density of states): 13 s on 16 vCPUs (Intel Xeon).", "r²SCAN+SOC single point with density of states (12 atoms, 128 k-points, 1,024-point k-mesh for the density of states): 35 s on 16 vCPUs (Intel Xeon).", "Together these used 46 vCPU-minutes."]}}